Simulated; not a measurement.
{"series": "Core levels after a step on α-quartz SiO₂(10-10) with 7.6 vicinal silanols per nm²: MMe₃ binds at O–H and loses Me as CH₄", "what_changes": "the central atom M", "about": "These values are gathered from the members' own records, and the series may have further members that aren't given here. A pair of members is compared in the methods that have both. The methods disagree on it if two put it in opposite orders, each by more than any stated margin, and it's otherwise too close to tell if one is within that margin. Signs are counted likewise. A percentage is null where the mean size is within the margin. Agreement between methods doesn't show that they're right.", "quantities": [{"quantity": "C 1s binding energy from the clean face's vacuum level, in eV", "methods_and_checks": ["Plane-wave PAW DFT in VASP 6.6.1, as the difference of total energies with and without a core hole, corrected on a surface for the hole's periodic images. Each functional takes the same structure, which r²SCAN+rVV10 in our DFT code relaxed, mostly from a learned potential's proposal. Each element's binding energies are tied to one measured line, so the functionals' agreement on their size shows little, and it's their changes between members that test them. The runs have a frozen core, and on our test molecules r²SCAN's 2p shifts of Al, Si, P and S were on average 6 to 7% larger than all-electron PySCF's, by up to 0.6 eV, and some metals' were off by as large a share or more. A small shift whose initial- and final-state parts nearly cancel can be off by a larger one. A member with unlike atoms of an element gives the sort that its note names. Unless the quantity names an element, that atom can be of another element from one member to the next, as the one that binds comes first. Outside metals each face has its own zero, its vacuum level, so a change of binding energy between faces includes that of their potentials, and spectra wouldn't show it as it stands. Members can differ in their site and coverage, and their own records have the known errors."], "members": [{"member": "Al (monomer)", "note": "1s of C in C2H6Al, bonded to 3 H and Al; its sort is unchecked against measurements", "r²SCAN": 288.57, "HSE06": 288.61, "PBEsol": 288.64}, {"member": "In", "note": "1s of C in C2H6In, bonded to 3 H and In; its sort is unchecked against measurements", "r²SCAN": 289.37, "HSE06": 289.42, "PBEsol": 289.45}], "agreement": {"margin": 0.1, "all methods": {"on_each_member's_sign": {"agree": 2, "disagree": 0}, "on_each_pair's_order": {"agree": 1, "disagree": 0}}, "HSE06 against r²SCAN": {"on_each_member's_sign": {"agree": 2, "disagree": 0}, "on_each_pair's_order": {"agree": 1, "disagree": 0}, "mean_difference": 0.045, "mean_absolute_difference_as_percent_of_the_mean_size": 0.0, "mean_absolute_difference_in_changes_between_members_as_percent_of_their_mean_size": 1.2}, "PBEsol against r²SCAN": {"on_each_member's_sign": {"agree": 2, "disagree": 0}, "on_each_pair's_order": {"agree": 1, "disagree": 0}, "mean_difference": 0.075, "mean_absolute_difference_as_percent_of_the_mean_size": 0.0, "mean_absolute_difference_in_changes_between_members_as_percent_of_their_mean_size": 1.2}}}, {"quantity": "shift from the substrate's own line, of a surface atom that the species has changed, in eV", "methods_and_checks": ["Plane-wave PAW DFT in VASP 6.6.1, as the difference of total energies with and without a core hole, corrected on a surface for the hole's periodic images. Each functional takes the same structure, which r²SCAN+rVV10 in our DFT code relaxed, mostly from a learned potential's proposal. Each element's binding energies are tied to one measured line, so the functionals' agreement on their size shows little, and it's their changes between members that test them. The runs have a frozen core, and on our test molecules r²SCAN's 2p shifts of Al, Si, P and S were on average 6 to 7% larger than all-electron PySCF's, by up to 0.6 eV, and some metals' were off by as large a share or more. A small shift whose initial- and final-state parts nearly cancel can be off by a larger one. A member with unlike atoms of an element gives the sort that its note names. Unless the quantity names an element, that atom can be of another element from one member to the next, as the one that binds comes first. Outside metals each face has its own zero, its vacuum level, so a change of binding energy between faces includes that of their potentials, and spectra wouldn't show it as it stands. Members can differ in their site and coverage, and their own records have the known errors."], "members": [{"member": "Al (monomer)", "note": "1s of surface O bonded to Si, and to Al of the species; its sort is unchecked against measurements", "r²SCAN": -1.11, "HSE06": -1.14, "PBEsol": -1.05}, {"member": "In", "note": "1s of surface O bonded to Si, and to In of the species; its sort is unchecked against measurements", "r²SCAN": -1.66, "HSE06": -1.67, "PBEsol": -1.56}], "agreement": {"margin": 0.1, "all methods": {"on_each_member's_sign": {"agree": 2, "disagree": 0}, "on_each_pair's_order": {"agree": 1, "disagree": 0}}, "HSE06 against r²SCAN": {"on_each_member's_sign": {"agree": 2, "disagree": 0}, "on_each_pair's_order": {"agree": 1, "disagree": 0}, "mean_difference": -0.02, "mean_absolute_difference_as_percent_of_the_mean_size": 1.4, "mean_absolute_difference_in_changes_between_members_as_percent_of_their_mean_size": 3.6}, "PBEsol against r²SCAN": {"on_each_member's_sign": {"agree": 2, "disagree": 0}, "on_each_pair's_order": {"agree": 1, "disagree": 0}, "mean_difference": 0.08, "mean_absolute_difference_as_percent_of_the_mean_size": 5.8, "mean_absolute_difference_in_changes_between_members_as_percent_of_their_mean_size": 7.3}}}]}